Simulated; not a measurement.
{"formula": "Ca3Mn2O7", "space_group": "Cmc2_1", "property": "magnetic ordering temperature, exchange couplings and magnons", "method": {"name": "r²SCAN linear response, with a classical Monte Carlo", "program": "The DFT code and UppASD 6.0.2"}, "notes": ["These values belong to the calculated collinear order, which may well not be the real one, and another order would have others.", "The spins are turned slightly, with all the electrons free to relax, and the energy is mapped on E = −Σ J e·e over pairs of unit vectors, so a positive J favours parallel spins.", "The response leaves out the U with which the crystal was relaxed.", "The Curie–Weiss temperature is much rougher than an ordering temperature, and can have the wrong sign where couplings compete.", "A coupling's neighbours are the number of such pairs that an atom of its first site has, on average.", "With the same couplings, quantum spins S would have mean-field and Curie–Weiss temperatures (S + 1)/S times as large as these classical ones.", "The remaining notes are on the crystal's structure and ground state.", "In our tests on oxides, the gap in r²SCAN with a U missed measured ones by 0.5 eV on average, and was about as often too wide as too narrow.", "r²SCAN+U can choose the wrong magnetic order, or give one to a crystal that really has none."], "caution": "Some of these results are doubtful; see the notes after them.", "structure": {"cell": {"a": 19.327, "b": 5.245, "c": 5.243}, "sites": [["Ca", "4a", 0, 0.253, 0], ["Ca", "8b", 0.1866, 0.2562, 0.9436], ["Mn", "8b", 0.098, 0.2492, 0.4688], ["O", "4a", 0, 0.1928, 0.46], ["O", "8b", 0.0866, 0.4619, 0.7573], ["O", "8b", 0.108, 0.0373, 0.1823], ["O", "8b", 0.1955, 0.2914, 0.4743]], "relaxed_in": "r²SCAN+U (U = 1.7 eV on Mn)", "starting_structure": "a measured one from the Crystallography Open Database"}, "values": {"neel_temperature_K": 67, "mean_field_temperature_K": 123, "curie_weiss_temperature_K": -172, "model_keeps_the_order": true, "magnon_bandwidth_meV": null, "mean_spins_with_what_they_induce_μB": {"Mn": 2.94}, "chief_couplings": [{"pair": "Mn–Mn", "distance_Å": 3.71, "neighbours": 4, "spins": "opposed", "J_meV": -7.5}, {"pair": "Mn–Mn", "distance_Å": 3.79, "neighbours": 1, "spins": "opposed", "J_meV": -8.4}, {"pair": "Mn–Mn", "distance_Å": 5.24, "neighbours": 4, "spins": "parallel", "J_meV": -1.2}, {"pair": "Mn–Mn", "distance_Å": 5.3, "neighbours": 4, "spins": "parallel", "J_meV": -1.1}, {"pair": "Mn–Mn", "distance_Å": 7.42, "neighbours": 4, "spins": "parallel", "J_meV": 0.7}, {"pair": "Mn–Mn", "distance_Å": 8.3, "neighbours": 16, "spins": "75% opposed", "J_meV": {"from": -0.01, "to": 0.02}}]}, "measured": ["The measured magnetic order is antiferromagnetic, in a G-type pattern, by neutron diffraction, at low temperature (quoted by Matar et al., arXiv:cond-mat/0611150, 2006).", "The measured Néel temperature is 112 K, from the magnetic susceptibility, on a polycrystal (Liu et al., arXiv:1809.10056, 2018).", "A real order can be non-collinear, or repeat over a longer distance than any of the few arrangements that are calculated.", "Measured: Néel temperature 120 K."], "ground_state": {"method": "r²SCAN+U", "program": "dft", "energy_above_hull_meV_per_atom": 5, "magnetic_order": "antiferromagnetic"}, "notes_on_the_results": {"notes": ["In this calculation it is an insulator.", "All of one atom's couplings add up to: Mn +31.7 meV. In such a sum each counts as positive where it favours this order. The model fades them out between 7 and 14 Å, and each sum is of the faded ones, though the chief couplings are given whole. In the model, parallel spins lie 38 meV per spin above this order, with the structure held.", "Cooled in UppASD, the model ends in another collinear order, 0.10 meV per spin below this order. That gain is only 0.6% of the cooled state's energy. In that state the Mn–Mn pairs at 6.43 Å that are opposed in this order have a mean cosine of +1.00, and the Mn–Mn pairs at 6.43 Å that are parallel in this order have a mean cosine of −1.00. It differs only in how its layers are stacked, so it counts as the same. But the DFT code, with all the couplings that its k-mesh gives and none faded out, warned that the order is unstable. So it is doubtful that the order holds, though the model keeps it.", "In one direction its order has next to no stiffness, since its layers or chains are hardly coupled or since couplings cancel, and a lone layer or chain of such spins never quite orders. So the Monte Carlo's figure is only an estimate: the temperature at which the order spreads across the finite sample that was simulated, or across one of its layers. Whether and where the real crystal orders would depend on its anisotropy and on quantum fluctuations, which are left out.", "Since this order isn't stable in the model, it has no magnons.", "The response is on a k-mesh of 100 points, with a smearing of 0.05 eV.", "For Cr, Mn, Fe and Ni, r²SCAN's couplings are usually too strong (judging by Alaei et al., arXiv:2504.15764). Classical spins order too low, which partly hides that in the temperature."]}, "run_times": {"this_property": ["r²SCAN single point (24 atoms, 75 k-points, spin-polarised, light settings): 15 s on 16 vCPUs (AMD EPYC).", "r²SCAN single point with exchange couplings (24 atoms, 100 k-points, spin-polarised): 4.5 min on 16 vCPUs (Intel Xeon).", "UppASD, classical Heisenberg Monte Carlo temperature scan with the model's ground state (4 spins and 346 couplings per cell, supercells of some thousands of spins): 7.0 min on 2 vCPUs (AMD EPYC).", "Together these used 89 vCPU-minutes."]}}